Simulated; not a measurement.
{"formula": "ZrS2", "space_group": "Fd-3m", "property": "Bader charges", "method": {"name": "r²SCAN, with Bader's analysis of the density", "program": "our DFT code", "known_error": "In our tests on over 100 crystals, our DFT code's and VASP's mean charges of an element differed by 0.01 e in the median, and by about 0.3 e at most, in perchlorates, where our DFT code's match a calculation with all the electrons."}, "notes": ["A Bader charge is not an oxidation state: in a salt it's usually smaller, and in an alloy it also counts how the atoms share the space.", "Our own script averages the atoms' charges, and gives any maximum of the density on a bond between two like atoms of a non-metal or metalloid to those atoms."], "structure": {"origin_choice": 2, "cell": {"a": 10.471}, "sites": [["Zr", "16c", 0, 0, 0], ["S", "32e", 0.2455, 0.2455, 0.2455]], "relaxed_in": "r²SCAN", "starting_structure": "a calculated one from the Alexandria database"}, "values": {"mean_charges_e": {"Zr": 2.2, "S": -1.1}, "mean_basin_volumes_Å3": {"Zr": 12.3, "S": 29.6}}, "ground_state": {"method": "r²SCAN", "program": "our DFT code", "energy_above_hull_meV_per_atom": 8, "magnetic_order": "none"}, "notes_on_the_results": {"notes": ["The remaining notes are on the crystal's structure and ground state.", "The crystal lies 8 meV per atom above another structure of this formula, one from the Materials Project in space group P-3m1.", "At its size, the gap in r²SCAN is typically 20 to 40% too narrow, by our tests, and can be under half the real one."]}, "run_times": {"this_property": ["Our DFT code, r²SCAN single point with Bader charges (12 atoms, 5×5×5 k-mesh): 10 s on 4 vCPUs (AMD EPYC)."]}}